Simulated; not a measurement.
{"formula": "NpSeBr9", "space_group": "P2_1/m", "property": "relaxed structure and formation energy", "method": {"name": "r²SCAN+rVV10", "program": "dft", "known_error": "On compounds of Pa to Cm in our tests, with or without rVV10, it missed over 50 measured formation enthalpies by 0.07 to 0.08 eV per atom and 147 volumes by 2.2% on average."}, "notes": ["The values with spin–orbit coupling rest on a further run, with no atom moved and the spins started along c. All the others leave it out. With Pa to Cm we haven't tested the coupling's effect on the formation energy against measurement, and it can differ much between functionals and between programs.", "The hull is built from a list of measured and predicted phases of these elements, in the same method. Most of those were relaxed by a learned potential and then loosely by DFT, which in a few left the potential's cell as it was.", "In our tests the cohesive energies of Th to Cm missed by up to 1 eV per atom.", "The cohesive energy is relative to free atoms, and not to free molecules.", "A label such as Br1 counts that element's sites, in the structure's order.", "The formation energy is relative to α-Np, trigonal Se and solid Br₂.", "A partly filled 5f shell has several states in r²SCAN, and a calculation can end in one that is up to 0.1 eV per atom above the lowest, with another gap and another ranking of the magnetic orders.", "The moments on neptunium are the spins alone, without the orbital moment, which opposes the spin and is usually as large or larger. The real moments on neptunium, and their order, may be quite different, or they may vanish.", "Neptunium has no stable isotope, so this crystal is radioactive.", "With spin–orbit coupling a gap in r²SCAN+rVV10 is usually too narrow, so it needn't be nearer the real one than the gap without.", "r²SCAN+rVV10 can choose the wrong magnetic order, or give one to a crystal that really has none."], "caution": "Some of these results are doubtful; see the notes after them.", "values": {"formation_energy_eV_per_atom": -0.778, "energy_above_hull_meV_per_atom": 19, "cohesive_energy_eV_per_atom": 2.68, "band_gap_eV": 0.81, "gap_is_direct": false, "least_direct_gap_eV": 0.84, "density_g_per_cm3": 4.69, "volume_Å3_per_atom": 33.29, "magnetic_order": "ferromagnetic", "kind_of_order_is_decided_in_this_method": false, "net_moment_μB_per_formula_unit": 2.0, "formation_energy_with_spin_orbit_eV_per_atom": -0.788, "band_gap_with_spin_orbit_eV": 0.7, "dimensions_of_bonding": 0, "is_polar": false, "nearest_neighbours_Å": {"Se–Br": 2.35, "Np–Br": 2.63}, "neighbours": {"Np": "6 Br at 2.63 to 2.72 Å [NpBr₆ octahedron]", "Se": "6 Br (3 at 2.35, 1 at 3.08 and 2 at 3.12 Å) [SeBr₃ trigonal pyramid]", "Br1 and Br6": "1 Se at 2.35 Å", "Br2 and Br4": "1 Np at 2.71 to 2.72 Å and 1 Se at 3.08 to 3.12 Å", "Br3 and Br5": "1 Np at 2.63 to 2.66 Å"}, "lowest_mixture_of_other_formulas": [{"formula": "NpSe2Br12", "space_group": "C2/m", "share_of_atoms": 0.682, "formation_energy_eV_per_atom": -0.636, "structure_is_by_analogy": true}, {"formula": "NpBr4", "space_group": "I4_1/a", "share_of_atoms": 0.227, "formation_energy_eV_per_atom": -1.599, "structure_is_by_analogy": true}, {"formula": "Br2", "share_of_atoms": 0.091}], "energy_above_that_mixture_meV_per_atom": 19}, "structure": {"cell": {"a": 6.642, "b": 11.427, "c": 9.942, "beta": 103.96}, "sites": [["Np", "2e", 0.1556, 0.25, 0.1897], ["Se", "2e", 0.278, 0.25, 0.5881], ["Br", "2e", 0.0013, 0.25, 0.697], ["Br", "2e", 0.5367, 0.25, 0.3697], ["Br", "2e", 0.7802, 0.25, 0.0257], ["Br", "4f", 0.0399, 0.0854, 0.353], ["Br", "4f", 0.2785, 0.083, 0.0418], ["Br", "4f", 0.4736, 0.0939, 0.7063]], "relaxed_in": "r²SCAN+rVV10", "before_relaxation": {"source": "a guess, made by putting other elements into another crystal's structure, and relaxing or resizing it with learned potentials", "space_group": "P2_1/m", "cell": {"a": 7.261, "b": 12.481, "c": 10.791, "beta": 104.56}, "sites": [["Np", "2e", 0.1887, 0.25, 0.1901], ["Se", "2e", 0.2921, 0.25, 0.5544], ["Br", "2e", 0.0256, 0.25, 0.6413], ["Br", "2e", 0.5361, 0.25, 0.3619], ["Br", "2e", 0.8481, 0.25, 0.0313], ["Br", "4f", 0.0771, 0.1016, 0.3414], ["Br", "4f", 0.3037, 0.0936, 0.0621], ["Br", "4f", 0.4645, 0.1049, 0.6655]]}}, "notes_on_the_results": {"notes": ["DFT reaches this structure both by itself and after a learned potential has taken the relaxation's first steps. No distortion of lower symmetry was looked for, except any that an order of spins or orbitals brings, so the crystal may be unstable against one.", "The crystal's relaxation moved far from the starting structure.", "Through its 6 Br, Np shares a face with 1 Se. Through its 6 Br, Se shares a face with 1 Np.", "The strongest bonds, judged by their lengths, form separate NpBr₆ and SeBr₃ groups, and the shortest contact between those is Se–Br at 3.08 Å.", "The magnetic order is undecided, since the orders that were compared may have ended in different structures or states.", "The band gap is indirect, from a point near k = (0.31, 0, −0.36) to Γ. Both edges of the gap belong to the majority spin. The least direct gap within one spin lies at Γ. r²SCAN puts the filled 5f levels of neptunium too high and the empty ones too low, so the real gap may be much wider than r²SCAN's, as it was by 1.5 to 2 eV in our tests of three dioxides. Here k is in the reciprocal axes of the conventional cell.", "The search for the band edges with spin–orbit coupling has an SCF of its own, which ended 4 meV per atom below a first run's. So the values with the coupling are the search's."]}, "run_times": {"relaxation_and_ground_state": ["The learned potential PET-OMat, first guess at the structure, which DFT may not use (22 atoms): 13 s on 4 vCPUs (AMD EPYC).", "r²SCAN+rVV10 single point, 25 runs (spin-polarised): from 39 s (22 atoms, 20 k-points, light settings) to 14 min (22 atoms, 60 k-points) on 16 vCPUs, summing to 51 min.", "r²SCAN+rVV10 single point (22 atoms, 20 k-points, light settings): 78 s on 4 vCPUs (Intel Xeon).", "r²SCAN+rVV10 relaxation, 6 runs (22 atoms, spin-polarised): from 1.8 min (60 k-points, 2 steps) to 26 min (20 k-points, 17 steps) on 16 vCPUs, summing to 67 min.", "r²SCAN+rVV10 relaxation (22 atoms, 60 k-points, spin-polarised, 8 steps): 41 min on 32 vCPUs (Intel Xeon).", "r²SCAN+rVV10 single point with band energies, 4 runs (22 atoms, spin-polarised): from 1.9 min (20 k-points, bands at 19 k-points) to 3.8 min (60 k-points, bands at 74 k-points) on 16 vCPUs (Intel Xeon), summing to 11 min.", "r²SCAN+rVV10+SOC single point with band energies, 2 runs (22 atoms, 20 k-points): 17 min (bands at 19 k-points) and 23 min (with a search for the band edges over many further k-points) on 16 vCPUs.", "Together these used 67 vCPU-hours."]}}